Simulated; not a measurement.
{"formula": "BiC3N3H6S6", "space_group": "P-1", "property": "effective masses", "method": {"name": "r²SCAN+rVV10 without spin–orbit coupling or phonons, as the bare bands' conductivity masses, averaged over each edge's carriers at 300 K", "program": "The DFT code and BoltzTraP2 26.3.1"}, "notes": ["A carrier's mass is the harmonic mean over directions.", "The distance to the next band is the least at one k-point, among the states within 0.1 eV of the edge.", "Spin–orbit coupling on its heavy atoms can change the masses markedly.", "Coordinates of k are in the reciprocal axes of the conventional cell.", "The remaining notes are on the crystal's structure and ground state.", "Without spin–orbit coupling, the gap in r²SCAN+rVV10 of a compound of Pb, Bi or Po can be far wider than the real one, as it is in PbTe and Bi₂Te₃.", "With spin–orbit coupling a gap in r²SCAN+rVV10 is usually too narrow, so it needn't be nearer the real one than the gap without."], "caution": "Some of these results are doubtful; see the notes after them.", "structure": {"cell": {"a": 5.82, "b": 8.232, "c": 12.393, "alpha": 104.29, "beta": 94.86, "gamma": 90.05}, "sites": [["Bi", "2i", 0.0383, 0.1429, 0.189], ["C", "2i", 0.1282, 0.472, 0.3842], ["C", "2i", 0.1495, 0.3289, 0.992], ["C", "2i", 0.357, 0.0821, 0.7384], ["N", "2i", 0.1794, 0.6272, 0.4434], ["N", "2i", 0.2003, 0.3902, 0.9081], ["N", "2i", 0.5146, 0.1874, 0.7202], ["H", "2i", 0.0654, 0.7204, 0.443], ["H", "2i", 0.0933, 0.3729, 0.8373], ["H", "2i", 0.3161, 0.6473, 0.5024], ["H", "2i", 0.3421, 0.4657, 0.9143], ["H", "2i", 0.3418, 0.7817, 0.2261], ["H", "2i", 0.478, 0.2549, 0.6632], ["S", "2i", 0.1002, 0.0481, 0.6574], ["S", "2i", 0.1031, 0.7895, 0.0238], ["S", "2i", 0.1298, 0.5648, 0.699], ["S", "2i", 0.3099, 0.3121, 0.3907], ["S", "2i", 0.3251, 0.3714, 0.113], ["S", "2i", 0.4185, 0.9805, 0.8423]], "relaxed_in": "r²SCAN+rVV10", "starting_structure": "a calculated one from the Materials Project"}, "values": {"electron_mass_mₑ": 1.5, "electron_masses_by_direction_mₑ": {"at 2° from a": 0.59, "at 13° from the normal to the ab plane": 4.4, "at 14° from b": 7.6}, "electron_density_of_states_mass_mₑ": 2.9, "effective_density_of_conduction_states_at_300_K_per_cm3": 1.2e+20, "conduction_bottom_at": "near k = (0.5, 0.33, −0.2)", "distance_to_the_next_conduction_band_eV": 0.01, "hole_mass_mₑ": 5.4, "hole_masses_by_direction_mₑ": {"at 16° from [110]": 3.6, "at 26° from the normal to the bc plane": 4.9, "at 17° from the normal to the ab plane": 13}, "hole_density_of_states_mass_mₑ": 6.2, "effective_density_of_valence_states_at_300_K_per_cm3": 3.8e+20, "valence_top_at": "zone-boundary point k = (0.5, −0.5, 0)", "distance_to_the_next_valence_band_eV": 0.0}, "ground_state": {"method": "r²SCAN+rVV10", "program": "dft", "energy_above_hull_meV_per_atom": 88, "magnetic_order": "none"}, "notes_on_the_results": {"on_the_method": {"known_error": "We have no test on crystals of molecules or on bands as narrow as its holes', whose masses depend strongly on the functional, and whose real carriers often hop as small polarons."}}, "run_times": {"this_property": ["r²SCAN+rVV10 single point with band energies, 6 runs (38 atoms, 20 k-points): from 5 s (bands at 1 k-point) to 89 s (bands at 320 k-points) on 16 vCPUs, summing to 3.9 min.", "BoltzTraP2, band interpolation and Boltzmann transport (38 atoms, 11 bands, 561 irreducible k-points): 5 s on 4 vCPUs (AMD EPYC).", "Together these used 63 vCPU-minutes."]}}